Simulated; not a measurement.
{"formula": "CsAgHfTe3", "space_group": "P2_1/m", "property": "point defect", "of": {"defect": "Te vacancy", "site": ["Te", "2e", 0.5338, 0.25, 0.8705]}, "method": {"name": "HSE06 supercell at one k-point, with the atoms held where r²SCAN+rVV10 left them after a search in PBEsol, and corrected for its size", "program": "VASP 6.6.1, with our DFT code for the band gap and the permittivities, and pydefect 0.10.1 for the correction", "known_error": "Seven anion vacancies' levels were 0.5 eV from measured ones on average."}, "notes": ["The remaining notes are on the crystal's structure and ground state.", "r²SCAN+rVV10 puts Cu's and Ag's filled d levels too high, so such a compound's gap is typically 0.6 to 1.1 eV too narrow, and can close.", "With spin–orbit coupling a gap in r²SCAN+rVV10 is usually too narrow, so it needn't be nearer the real one than the gap without."], "caution": "Some of these results are doubtful; see the notes after them.", "values": {"host_band_gap_eV": 0.77}, "structure": {"cell": {"a": 9.495, "b": 4.231, "c": 10.968, "beta": 113.51}, "sites": [["Cs", "2e", 0.2496, 0.25, 0.2774], ["Ag", "2e", 0.0723, 0.25, 0.6004], ["Hf", "2e", 0.6935, 0.25, 0.1632], ["Te", "2e", 0.1119, 0.25, 0.8663], ["Te", "2e", 0.5338, 0.25, 0.8705], ["Te", "2e", 0.7472, 0.25, 0.4348]], "relaxed_in": "r²SCAN+rVV10", "starting_structure": "a calculated one, made by putting other elements into a structure from the Materials Project or the Crystallography Open Database and relaxing it with the learned potential PET-OMat"}, "ground_state": {"method": "r²SCAN+rVV10", "program": "our DFT code", "energy_above_hull_meV_per_atom": 0, "magnetic_order": "none"}, "notes_on_the_results": {"notes": ["Charges from +2 to 0 were calculated, in a supercell of 48 atoms whose images lie 11.3 Å apart. There, at one mean-value k-point, away from Γ, VASP relaxed eight defect structures with PBEsol, and then, with r²SCAN+rVV10, the best at each charge that the defect held. A relaxation stops, often at its first step in the second functional, once it is predicted to gain under 4 meV more in the first or 8 meV in the second, and that gain is counted. One that runs out of steps may have up to 50 meV left. The size correction (after Kumagai and Oba) uses a static permittivity of 8 to 24 by axis, from our DFT code's perturbation theory with r²SCAN. That functional gives this crystal a direct gap of only 0.49 eV, so the permittivity is a rough one, from a coarse k-mesh that avoids the points of high symmetry. Of three sites it is on the one that is lowest at a charge of +2, by 0.08 and 0.26 eV in PBEsol. Its other charges were started only there, and on another site its levels may differ.", "VASP then ran HSE06 on two of the defect's structures and on the perfect cell, with the atoms held. Those are the states that were stable in r²SCAN or might become so, and the hybrid hasn't tested any other charge. The valence-band top is the perfect cell's highest level, moved by r²SCAN's step from its k-point to the true top, and the gap of 0.8 eV is HSE06's by our DFT code. These values leave out spin–orbit coupling, which narrows the ground state's gap by 0.13 eV.", "As the Fermi level rises through the gap, the defect's charge seems to go from +2 to +1, then 0. (+2/+1) isn't settled: at a charge of +1, the study in r²SCAN, with self-interaction taken out, traps its electron, and the hybrid binds it less than that study does, and by under 0.6 eV if at all, on a structure from that study. (+1/0) isn't settled: at a charge of +1, the study in r²SCAN, with self-interaction taken out, traps its electron, and the hybrid binds it less than that study does, and by under 0.6 eV if at all, on a structure from that study. It isn't known whether the defect can turn negative.", "Counting from the valence-band top, the study from r²SCAN+rVV10's energies, in the same gap, has (+2/+1) at 0.43 eV; (+1/0) not settled. That study's energy at a charge of +1 isn't plain r²SCAN's, whose self-interaction tends to spread a carrier. The trapped electron's energy is taken from its orbital, as calculated in the same structure without that carrier. Not all of that study's levels are settled.", "At a charge of +2, its 3 nearest Hf (at first 2.94 Å away) move about 0.3 Å outwards.", "With self-interaction taken out, the study in r²SCAN traps an electron 0.34 eV from the conduction-band bottom, at a charge of +1. Methods can differ by half an eV or more on such a carrier, even on one structure.", "These further numbers aren't settled. A state at a charge of +1 isn't counted, since a carrier is bound less than in r²SCAN with its self-interaction taken out. If it is counted, then by HSE06's own states, at +2 and +1, (+2/+1) lies 0.16 eV below the conduction-band bottom. The energy of so spread an electron depends on the cell. At its one k-point, the perfect crystal's lowest empty level lies 0.46 eV above the conduction-band bottom, and the electron gains up to 0.08 eV by exchange with itself."]}, "run_times": {"this_property": ["Our DFT code, r²SCAN single point (12 atoms, 24 k-points): 13 s on 4 vCPUs (Intel Xeon).", "Our DFT code, r²SCAN single point (12 atoms, 120 k-points): 12 s on 16 vCPUs (Intel Xeon).", "Our DFT code, r²SCAN single point with band energies (12 atoms, 60 k-points, bands at 118 k-points): 37 s on 16 vCPUs (Intel Xeon).", "Our DFT code, r²SCAN single point with band energies, 2 runs (12 atoms): 26 s (48 k-points, bands at 4 k-points) and 41 s (60 k-points, bands at 21 k-points) on 4 vCPUs (Intel Xeon).", "Our DFT code, HSE06 single point, 2 runs (12 atoms, 48 k-points): 2.1 to 2.3 min each on 32 vCPUs (Intel Xeon).", "Our DFT code, r²SCAN DFPT permittivity and Born charges with their ground state (12 atoms, 30 k-points): 3.0 min on 16 vCPUs (AMD EPYC).", "Our DFT code, r²SCAN DFPT Γ-point phonons with their ground state (12 atoms, 30 k-points): 29 min on 16 vCPUs (Intel Xeon).", "pydefect, finite-size charge corrections, 12 runs: 2 to 3 s each on 4 vCPUs, summing to 25 s.", "Its runs, timed or not, include those on the perfect crystal, and the semilocal search for the defect's structures."]}}